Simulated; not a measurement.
{"formula": "SrLaPt10", "space_group": "Pmmm", "property": "Bader charges", "method": {"name": "r²SCAN, with Bader's analysis of the density", "program": "our DFT code", "known_error": "In our tests on over 100 crystals, our DFT code's and VASP's mean charges of an element differed by 0.01 e in the median, and by about 0.3 e at most, in perchlorates, where our DFT code's match a calculation with all the electrons."}, "notes": ["Sites are numbered by element in the order of the structure's list, and are given only where an element's atoms differ by 0.05 e or more.", "A Bader charge is not an oxidation state: in a salt it's usually smaller, and in an alloy it also counts how the atoms share the space.", "Our own script averages the atoms' charges, and gives any maximum of the density on a bond between two like atoms of a non-metal or metalloid to those atoms.", "Electrons between the atoms, as in an electride, count as an atom's unless the density has a maximum there.", "The values leave out spin–orbit coupling."], "values": {"mean_charges_e": {"Sr": 1.48, "La": 1.81, "Pt": -0.33}, "charges_of_unlike_sites_e": {"Pt1": -0.31, "Pt2": -0.3, "Pt3": -0.36, "Pt4": -0.35, "Pt5": -0.31}, "mean_basin_volumes_Å3": {"Sr": 17.0, "La": 19.9, "Pt": 18.7}}, "structure": {"cell": {"a": 4.377, "b": 5.441, "c": 9.415}, "sites": [["Sr", "1a", 0, 0, 0], ["La", "1g", 0, 0.5, 0.5], ["Pt", "1d", 0.5, 0, 0.5], ["Pt", "1f", 0.5, 0.5, 0], ["Pt", "2q", 0, 0, 0.3347], ["Pt", "2r", 0, 0.5, 0.1683], ["Pt", "4v", 0.5, 0.2514, 0.2519]], "relaxed_in": "r²SCAN", "starting_structure": "a calculated one from the Alexandria database"}, "ground_state": {"method": "r²SCAN", "program": "our DFT code", "energy_above_hull_meV_per_atom": 0, "magnetic_order": "none"}, "run_times": {"this_property": ["Our DFT code, r²SCAN single point with Bader charges (12 atoms, 392 k-points): 64 s on 4 vCPUs (AMD EPYC)."]}}